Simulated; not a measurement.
{"formula": "BiFeO3", "space_group": "Pnma", "property": "refractive index and optical absorption", "method": {"name": "r²SCAN+U by independent particles, moved to HSE06's gap, without excitons, local fields, phonons or spin–orbit coupling", "program": "dft", "known_error": "We have no test on magnets, and in our tests on 54 other crystals with direct gaps over 1.2 eV, it missed the refractive index measured below the gap by 3% on average."}, "notes": ["In a magnet one shift for all transitions is crude, and those within an ion's own shell, which colour many such crystals, are missing. If p, d or f levels of Bi form a band edge, spin–orbit coupling mixes them, which can brighten a weak or forbidden transition, though not one that parity forbids, and can shrink the spread between polarisations.", "Spin–orbit coupling, which is left out, narrows the band gap by an estimated 0.15 eV, and may move the onsets by as much.", "The onsets share the error of HSE06's gap. In our tests on 44 magnetic insulators of 3d metals, HSE06 missed the measured gap, mostly an edge of absorption, by 0.7 eV on average, and was usually too wide.", "Coordinates of k are in the reciprocal axes of the conventional cell.", "The remaining notes are on the crystal's structure and ground state.", "A real form can lie above another if it is made at high pressure or temperature. DFT can also misrank two forms, as r²SCAN puts rutile above anatase, and hcp Co above bcc.", "In our tests on oxides, the gap in r²SCAN with a U missed measured ones by 0.5 eV on average, and was about as often too wide as too narrow.", "With spin–orbit coupling a gap in r²SCAN+U is usually too narrow, so it needn't be nearer the real one than the gap without.", "r²SCAN+U can choose the wrong magnetic order, or give one to a crystal that really has none."], "values": {"refractive_index_at_long_wavelengths": 2.59, "electronic_permittivity": 6.68, "refractive_index_at_589_nm": 2.75, "refractive_index_at_589_nm_by_polarisation": {"along a": 2.74, "along b": 2.74, "along c": 2.78}, "birefringence_at_long_wavelengths": 0.036, "birefringence_at_589_nm": 0.04, "abbe_number": 11, "onset_of_direct_absorption_at_1_per_μm_eV": 3.14, "onset_above_band_gap_eV": 0.21, "onset_of_direct_absorption_at_10_per_μm_eV": 3.29, "direct_absorption_at_589_nm_per_μm": 0, "efficiency_of_an_ideal_solar_cell_0.5_μm_thick_by_direct_absorption_percent": 3.5}, "measured": ["Measured on BiFeO3 (R3c): refractive index 2.91 (at 1550 nm, 298 K, polycrystalline film, graded-index model, spectroscopic ellipsometry).", "Measured on BiFeO3 (rhombohedral 3m perovskite, R3c): refractive index 2.836 (film, 47 nm, at 800 nm, in the basal plane, spectroscopic ellipsometry).", "Measured on BiFeO3 (R3c): refractive index 2.91 (at 1550 nm, 298 K, polycrystalline film, spectroscopic ellipsometry).", "Measured on BiFeO3 (R3c): refractive index 2.6 (film, at 635 nm, approximate, on quartz, grown at 700 °C, transmission).", "Measured on BiFeO3 (R3c): refractive index 3.22 (at 600 nm, 298 K, polycrystalline film, spectroscopic ellipsometry).", "Measured on FeBiO3 (R3c): size of the birefringence 0.34 (at 550 nm, optically negative, 297 K, retardation measured on an oblique cut)."], "structure": {"cell": {"a": 5.663, "b": 7.81, "c": 5.437}, "sites": [["Bi", "4c", 0.0484, 0.25, 0.4916], ["Fe", "4a", 0, 0, 0], ["O", "4c", 0.4719, 0.25, 0.5961], ["O", "8d", 0.1989, 0.5462, 0.6946]], "relaxed_in": "r²SCAN+U (U = 2.5 eV on Fe)", "starting_structure": "a calculated one from the Materials Project"}, "ground_state": {"method": "r²SCAN+U", "program": "dft", "energy_above_hull_meV_per_atom": 23, "magnetic_order": "antiferromagnetic"}, "notes_on_the_results": {"notes": ["Every transition is moved up by 0.74 eV, which makes the least direct gap 2.99 eV, as in HSE06. The band gap in HSE06 is 2.93 eV, and without phonons nothing is absorbed between the two.", "The transition across r²SCAN+U's least direct gap, at the zone-boundary point k = (0, 0.5, 0.5), is weak: its Kane energy 2|p|²/m is 0.19 eV, as a mean over polarisations (0.57 along a, 0.00 along b and 0.00 along c). The first transition at that point whose mean Kane energy is 1 eV or more lies 0.97 eV higher.", "Some polarisation reaches 1 per μm at 3.06 eV, and at 3.20 eV all of them do, a spread of 0.14 eV. By axis, it is first reached at 3.06 eV along a, 3.20 eV along b and 3.09 eV along c.", "Up to 10 eV, the mean ε₂, smoothed, has peaks of 11 at 5.1 eV and 9.7 at 6.7 eV.", "Sunlight (AM1.5G) offers 2.3 mA/cm² above the band gap of 2.93 eV, of which a film 500 nm thick on a mirror, with no reflection at its front, absorbs 1.5. With only the radiative loss of a perfect absorber with that gap, a film's efficiency would be 3.5%.", "The remaining notes are on the crystal's structure and ground state.", "Another structure of this formula, a measured one (COD 2102909) in space group R3c, lies 19 meV per atom below the crystal."]}, "run_times": {"this_property": ["HSE06 single point with band energies (20 atoms, 36 k-points, bands at 7 k-points, spin-polarised): 4.4 min on 16 vCPUs (AMD EPYC).", "r²SCAN+U single point with independent-particle optics, 2 runs (20 atoms, 180 k-points, spin-polarised): 45 s (1 k-point for the optics, 48 empty bands) and 15 min (75 empty bands) on 16 vCPUs (AMD EPYC).", "Together these used 5.5 vCPU-hours."]}}